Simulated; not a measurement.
{"formula": "AuAs3", "space_group": "Pmm2", "property": "optical response and colour of a metal", "method": {"name": "r²SCAN", "program": "dft", "known_error": "In our tests on 21 metals, its reflectance near 633 nm missed the measured one by 4 percentage points in the median, but by 19 to 28 in copper, TiN and AuAl₂, and in an earlier test by 38 in VN."}, "notes": ["The spectrum is that of independent particles, without local fields or spin–orbit coupling. The free electrons' damping isn't calculated, but taken as 0.1 eV. The transitions between bands are smeared by 0.1 eV, and their lifetimes, which would smooth peaks and dips, are left out.", "A reflectance is a flat surface's at normal incidence, and the colour is that of its mirror reflection in daylight. They and ε are means over polarisations. The film is free-standing and has that mean ε, and the sunlight is AM1.5G. The sphere is far smaller than the wavelength, and a value for a range is a mean over photon energy. The dip is the lowest clear local minimum from 390 to 750 nm, and its place is only rough.", "r²SCAN puts the filled d bands of Au too high, so any transitions from them begin too low, in a true metal by some tenths of an eV.", "The lowest plasmon is taken as the first energy at which ε₁ rises through zero with an ε₂ under 2, or under 5 if that zero is sharp. The strongest peak of energy loss can lie far higher. Over 8 eV ε₁ often grazes zero, so the plasmon can be many eV wide, and another zero could have counted. Its energy hasn't been tested against measurement."], "structure": {"cell": {"a": 3.667, "b": 5.354, "c": 4.072}, "sites": [["Au", "1a", 0, 0, 0], ["As", "1b", 0, 0.5, 0.0468], ["As", "1c", 0.5, 0, 0.5063], ["As", "1d", 0.5, 0.5, 0.4513]], "relaxed_in": "r²SCAN", "starting_structure": "a calculated one from the Alexandria database"}, "values": {"unscreened_plasma_energy_of_free_electrons_eV": 7.46, "least_unscreened_plasma_energy_over_polarisations_eV": 6.34, "polarisation_of_plasmon_and_onset": "along b", "lowest_plasmon_eV": 18.17, "interband_onset_eV": null, "reflectance_percent": {"450 nm": 70, "550 nm": 67, "633 nm": 63, "650 nm": 63}, "permittivity_at_633_nm": {"ε1": -6.1, "ε2": 22}, "dip_in_reflectance": {"wavelength_nm": 630, "reflectance_percent": 63}, "interband_ε2": {"0.5 eV": 74, "0.75 eV": 78, "1 eV": 58, "1.25 eV": 30, "1.5 eV": 21, "2 eV": 22, "3 eV": 17, "5 eV": 5.4}, "plasmonic_quality_−ε1/ε2_at_633_nm": 0.28, "colour_CIELAB": {"L*": 85, "a*": -2, "b*": -3, "C*": 4}, "sunlight_absorbed_by_an_opaque_piece_percent": 27, "daylight_through_a_10_nm_film_percent": 16, "width_of_hyperbolic_range_eV": 0.0, "absorption_of_a_small_sphere_in_water_um2_per_um3": {"400 to 700 nm": 8.7, "700 to 1350 nm": 3.5}, "mean_interband_ε2_from_800_to_2500_nm": 52}, "ground_state": {"method": "r²SCAN", "program": "dft", "energy_above_hull_meV_per_atom": 120, "magnetic_order": "none"}, "notes_on_the_results": {"notes": ["The free electrons' plasma energy is 7.46 eV (7.2 along a, 8.6 along b and 6.3 along c). The plasmon is given for light polarised along b, where the crystal conducts best. That polarisation's ε₁ first rises through zero at 10.75 eV, but with an ε₂ of 2.2 that is too damped to count as a plasmon. With such a loss a zero counts only if its width is under a fifth of its energy, and this one's width is 4.41 eV. The lowest zero that is sharp, or has little loss, is the plasmon at 18.17 eV.", "Up to 8 eV, the mean ε₂ of the transitions between bands has local peaks of 81 at 0.7 eV and 25 at 2.3 eV. For light polarised along b, the ε₂ of the transitions between bands is already over 1 at 0.3 eV, the lowest energy that is looked at, so no onset is given. A clear window, in which it stays under 1 just above the plasmon, is looked for only where the plasmon lies under 5 eV.", "At 633 nm, by axis, ε is −3.3 + 25i along a, −25 + 20i along b and 9.9 + 20i along c. Depending on the polarisation, it reflects 60% along a, 80% along b and 49% along c, a contrast of 31 points.", "The absorption of a small sphere of it in water has no strong, clear peak between 0.5 and 5 eV, but rises to 107 μm² per μm³ by 5 eV. The sphere's plasmon needs ε₁ near −3.5 and a small ε₂.", "From 1.57 eV to 2.54 eV, ε₁ is negative for one polarisation and positive for another. But to count as hyperbolic it has to be larger in size than ε₂ in both, and no such range is 0.05 eV wide. Within that stretch it comes nearest at 2.00 eV, where ε is −2.9 + 27i along a, −24 + 21i along b and 11 + 21i along c."]}, "run_times": {"this_property": ["r²SCAN single point with independent-particle optics (4 atoms, 720 k-points, 360-point k-mesh for the optics, 58 bands, k·p interpolation between the k-points): 37 s on 4 vCPUs (AMD EPYC)."]}}